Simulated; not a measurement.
{"formula": "Tb3Cu3Sb4", "space_group": "I-43d", "property": "point defect", "of": {"defect": "O on Sb's site"}, "method": {"name": "HSE06 supercell at one k-point, with the atoms held where r²SCAN left them after a search in PBEsol, and corrected for its size", "program": "VASP 6.6.1, with our DFT code for the band gap and the permittivities, our DFT code for the step to the valence-band top, and pydefect 0.10.1 for the correction", "known_error": "Twenty donors' levels were 0.13 eV from measured ones on average, but the eight deeper than 0.1 eV were 0.3 off and the worst 1.2. Any check of this hybrid's levels against measurement, here or in the notes, used r²SCAN's step from the supercell's highest filled level to the valence-band top. None was repeated with the hybrid's own step, which is used here. That step is calculated in our DFT code, and is taken to be the same in VASP."}, "notes": ["Charges from +1 to −3 were calculated, in a supercell of 60 atoms whose images lie 9.6 Å apart. There, at one mean-value k-point, away from Γ, VASP relaxed 21 defect structures with PBEsol, and then, with r²SCAN, the best at each charge that the defect held. A relaxation stops, often at its first step in the second functional, once it is predicted to gain under 4 meV more in the first or 8 meV in the second, and that gain is counted. One that runs out of steps may have up to 50 meV left. The size correction (after Kumagai and Oba) uses a static permittivity of 27, from our DFT code's perturbation theory with r²SCAN. That functional gives this crystal a direct gap of only 0.46 eV, so the permittivity is a rough one, from a coarse k-mesh that avoids the points of high symmetry.", "Only the nearest neighbours are listed, so longer bonds may be left out.", "The remaining notes are on the crystal's structure and ground state.", "Tb is calculated as trivalent, with its 4f electrons held in the core, so their moment and levels are left out. Its PAW file is pslibrary's, regenerated with an added f projector that was set by agreement with VASP.", "With spin–orbit coupling a gap in r²SCAN is usually too narrow, so it needn't be nearer the real one than the gap without.", "The ground state's values with spin–orbit coupling are our DFT code's without it, plus the changes that VASP finds in r²SCAN, since our DFT code can't add it with our PAW files that hold 4f electrons in the core."], "caution": "The crystal's structure or ground state is in some doubt; see the notes after the results.", "structure": {"cell": {"a": 9.564}, "sites": [["Tb", "12a", 0.375, 0, 0.25], ["Cu", "12b", 0.875, 0, 0.25], ["Sb", "16c", 0.0787, 0.0787, 0.0787]], "relaxed_in": "r²SCAN", "starting_structure": "a calculated one from the Materials Project"}, "values": {"host_band_gap_eV": 0.58, "stable_charges": [1, 0], "transition_levels": [{"charges": "+1/0", "above_valence_band_eV": 0.22, "below_conduction_band_eV": 0.36}]}, "ground_state": {"method": "r²SCAN", "program": "our DFT code", "energy_above_hull_meV_per_atom": 0, "magnetic_order_without_4f_moments": "none"}, "notes_on_the_results": {"notes": ["VASP then ran HSE06 on four of the defect's structures and on the perfect cell, with the atoms held. Those are the states that were stable in r²SCAN or might become so, and the hybrid hasn't tested any other charge. The valence-band top is the perfect cell's highest level, moved by HSE06's own step from its k-point to the true top, and the gap of 0.6 eV is HSE06's by our DFT code. These values leave out spin–orbit coupling, which narrows the ground state's gap by 0.10 eV. The 4f electrons of Tb are held in the core, so any band edge, level or trapping that they would bring is left out. The step from the perfect cell's highest filled level to the valence-band top is 0.20 eV, by two HSE06 runs in our DFT code on r²SCAN's structures: the perfect supercell at its one k-point, and the crystal's own cell on a k-mesh. Having only one k-point shifts that level, usually downwards through the exact exchange, and counting the step from it cancels that error.", "As the Fermi level rises through the gap, the defect's charge goes from +1 to 0. (+1/0) lies 0.22 eV above the valence-band top and 0.36 eV below the conduction-band bottom. No negative state was found to be stable in the gap (though the crossing (0/−1) lies only 0.11 eV inside the conduction band).", "Counting from the valence-band top, the study from r²SCAN's energies, in the same gap, has (+1/0) at 0.20 eV.", "At a charge of +1, it has 3 Tb at 2.26 to 2.33 Å, where Sb had 3 Cu at 2.65 Å and 6 Tb at 3.26 to 3.36 Å (of which 3 Tb are now 4.38 to 4.41 Å away and 3 Cu are now 2.88 to 2.98 Å away), and lies 1.2 Å off the site. At a charge of 0, with one unpaired electron and 60% of the atoms' spin on five Tb, one Cu and one O, it has 1 Cu at 1.98 Å and 2 Tb at 2.12 to 2.16 Å, where Sb had 3 Cu at 2.65 Å and 6 Tb at 3.26 to 3.36 Å (of which 4 Tb are now 3.67 to 4.66 Å away and 2 Cu are now 3.29 to 3.43 Å away), and lies 1.3 Å off the site.", "The remaining notes are on the crystal's structure and ground state.", "The ground state's band edges weren't searched for again with spin–orbit coupling, so its gap with that may be too wide.", "Without spin–orbit coupling, a narrow gap in r²SCAN of a compound of Sb, Te, Hg or Tl can be too wide as well as too narrow."]}, "run_times": {"this_property": ["Our DFT code, r²SCAN single point (20 atoms, 3×3×3 k-mesh): 27 s on 4 vCPUs (Intel Xeon).", "Our DFT code, HSE06 single point with band energies (20 atoms, 32 k-points, bands at 1 k-point): 5.8 min on 16 vCPUs (Intel Xeon).", "Our DFT code, r²SCAN single point with band energies (20 atoms, 4×4×4 k-mesh, bands at 4 k-points): 62 s on 4 vCPUs (Intel Xeon).", "Our DFT code, r²SCAN DFPT permittivity and Born charges with their ground state (20 atoms, 3×3×3 k-mesh): 4.4 min on 16 vCPUs (AMD EPYC).", "Our DFT code, r²SCAN DFPT Γ-point phonons with their ground state (20 atoms, 3×3×3 k-mesh): 13 min on 16 vCPUs (AMD EPYC).", "pydefect, finite-size charge corrections, 26 runs: 2 to 4 s each on 4 vCPUs, summing to 57 s.", "Our DFT code, HSE06 single point of the perfect supercell for the step to the valence-band top (60 atoms, 1 k-point): 65 s on 16 vCPUs (Intel Xeon).", "Our DFT code, HSE06 single point with band edges for the step to the valence-band top (20 atoms, 64 k-points): 2.1 min on 16 vCPUs (Intel Xeon).", "Its runs, timed or not, include those on the perfect crystal, and the semilocal search for the defect's structures."]}}